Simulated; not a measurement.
{"formula": "SrCu4SbP2", "space_group": "P4/mmm", "property": "orbital make-up of the electronic states", "method": {"name": "r²SCAN, with Löwdin's projections of the states", "program": "our DFT code", "known_error": "In our tests on 61 crystals, our DFT code and VASP agreed within 0.05 eV on a centre and 1 point on a share nine times in ten, but another choice of orbitals often changes a share by 10 to 60% of itself, and typically moves a centre by 0.1 eV, or by 0.3 for an early metal's d and 0.7 for a metal's p."}, "notes": ["Our DFT code projects the states on free atoms' orbitals, made orthogonal by Löwdin's method, and our own script averages over energy, so counts and shares are approximate.", "A shell's centre is the mean energy of the middle 80% of its filled states, over all its element's atoms, and its marks are the means around their 10% and 90% points. Its count includes its share of the bonds, so a formally empty shell has one too.", "Energies are from the Fermi level, and states are counted down to −12 eV, or −17 for Sb 5s, Sb 5p and P 3p. A shell may have gaps between its marks, so its centre is a mean and needn't be a level. Weight in a distant band can pull a mark far out, and the centre too.", "Densities of states are of both spins, and are converged to about 5%, except beside narrow peaks and in dips. Those at the Fermi level are averaged over about 0.1 eV, so beside a steep edge they take in its tail.", "The rest of the states lies in shells that aren't named, such as most elements' outer s, or in no orbital, as between the atoms. Most metals' empty p shells aren't projected on, so their neighbours' counts and shares take in part of that weight.", "The empty d shell of Sr is projected on for the shares, and not for the counts.", "The d shell of Sr is wide enough to take in part of the neighbours' states, so its weight at the Fermi level can be too high.", "These states are calculated without spin–orbit coupling, which would split Sb 5p."], "structure": {"cell": {"a": 3.951, "c": 9.122}, "sites": [["Sr", "1a", 0, 0, 0], ["Cu", "4i", 0, 0.5, 0.3014], ["Sb", "1b", 0, 0, 0.5], ["P", "2h", 0.5, 0.5, 0.1751]], "relaxed_in": "r²SCAN", "starting_structure": "a calculated one from the Alexandria database"}, "values": {"filled_shells": {"Cu 3d": {"electrons_per_atom": 9.7, "centre_eV": -3.26, "lower_mark_eV": -4.6, "upper_mark_eV": -2.0}, "Sb 5s": {"electrons_per_atom": 1.7, "centre_eV": -9.73, "lower_mark_eV": -10.9, "upper_mark_eV": -3.4}, "Sb 5p": {"electrons_per_atom": 3.9, "centre_eV": -3.5, "lower_mark_eV": -5.9, "upper_mark_eV": -0.6}, "P 3p": {"electrons_per_atom": 4.4, "centre_eV": -3.39, "lower_mark_eV": -5.7, "upper_mark_eV": -0.7}}, "states_at_the_fermi_level_per_eV_per_atom": 0.31, "mean_states_per_eV_per_atom_in_ranges_from_the_fermi_level": {"−1.5 to 0 eV": 0.52, "−0.3 to 0 eV": 0.35, "0 to 0.3 eV": 0.28, "0 to 1.5 eV": 0.23}, "shares_at_the_fermi_level_percent": {"P 3p": 35, "Sb 5p": 25, "Cu 3d": 24, "Sr 4d": 5, "Sb 5s": 1, "the rest": 10}, "states_at_the_fermi_level_per_eV_per_atom_of_its_element": {"Sr 4d": 0.12, "Cu 3d": 0.15, "Sb 5s": 0.029, "Sb 5p": 0.6, "P 3p": 0.42}}, "ground_state": {"method": "r²SCAN", "program": "our DFT code", "energy_above_hull_meV_per_atom": 33, "magnetic_order": "none"}, "notes_on_the_results": {"notes": ["Within 1.5 eV of the Fermi level the density of states, per eV and atom and averaged over about 0.1 eV, is highest (0.73) at the lower end of that range. Within 1.5 eV of the Fermi level it is lowest (0.14) at +1.40 eV."]}, "run_times": {"this_property": ["Our DFT code, r²SCAN single point with density of states, 2 runs (8 atoms, 324 k-points, 2,312-point k-mesh for the density of states): 15 to 16 s each on 16 vCPUs (AMD EPYC).", "Of these, the runs added for the analysis of the shells (methods run: r²SCAN) used 4.3 vCPU-minutes.", "Of these, the runs added for the analysis of the Fermi level (methods run: r²SCAN) used 4.0 vCPU-minutes.", "A calculation may also rest on runs that weren't added for it."]}}